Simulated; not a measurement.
{"formula": "Ca2TiRuO6", "space_group": "P2_1/c", "property": "orbital make-up of the electronic states", "method": {"name": "r²SCAN, with Löwdin's projections of the states", "program": "our DFT code", "known_error": "In our tests on 61 crystals, our DFT code and VASP agreed within 0.05 eV on a centre and 1 point on a share nine times in ten, but another choice of orbitals often changes a share by 10 to 60% of itself, and typically moves a centre by 0.1 eV, or by 0.3 for an early metal's d and 0.7 for a metal's p."}, "notes": ["Our DFT code projects the states on free atoms' orbitals, made orthogonal by Löwdin's method, and our own script averages over energy, so counts and shares are approximate.", "A shell's centre is the mean energy of the middle 80% of its filled states, over all its element's atoms, and its marks are the means around their 10% and 90% points. Its count includes its share of the bonds, so a formally empty shell has one too.", "What a shell has below the lowest energy that is counted, as in the 2s bands of N, O and F, is left out, so its count can be short.", "Energies are from the Fermi level, and states are counted down to −12 eV. A shell may have gaps between its marks, so its centre is a mean and needn't be a level. Weight in a distant band can pull a mark far out, and the centre too.", "Densities of states are of both spins, and are converged to about 5%, except beside narrow peaks and in dips. Those at the Fermi level are averaged over about 0.1 eV, so beside a steep edge they take in its tail.", "The rest of the states lies in shells that aren't named, such as most elements' outer s, or in no orbital, as between the atoms. Most metals' empty p shells aren't projected on, so their neighbours' counts and shares take in part of that weight.", "The empty d shell of Ca is projected on for the shares, and not for the counts.", "The d shell of Ca is wide enough to take in part of the neighbours' states, so its weight at the Fermi level can be too high.", "The remaining notes are on the crystal's structure and ground state.", "Without a U, r²SCAN can turn an insulating oxide or halide with moments into a metal.", "r²SCAN can give a metal moments that are too large, or that the real one lacks, and can choose the wrong order."], "caution": "The crystal's structure or ground state is in some doubt; see the notes after the results.", "values": {"filled_shells": {"Ti 3d": {"electrons_per_atom": 2.1, "centre_eV": -5.03, "lower_mark_eV": -6.9, "upper_mark_eV": -1.9}, "Ru 4d": {"electrons_per_atom": 5.9, "centre_eV": -4.3, "lower_mark_eV": -7.0, "upper_mark_eV": -0.6}, "O 2p": {"electrons_per_atom": 5.0, "centre_eV": -4.37, "lower_mark_eV": -6.6, "upper_mark_eV": -2.5}}, "states_at_the_fermi_level_per_eV_per_atom": 0.26, "mean_states_per_eV_per_atom_in_ranges_from_the_fermi_level": {"−1.5 to 0 eV": 0.22, "−0.3 to 0 eV": 0.19, "0 to 0.3 eV": 0.3, "0 to 1.5 eV": 0.15}, "shares_at_the_fermi_level_percent": {"Ru 4d": 63, "O 2p": 26, "Ti 3d": 7, "Ca 3d": 2, "the rest": 2}, "states_at_the_fermi_level_per_eV_per_atom_of_its_element": {"Ca 3d": 0.023, "Ti 3d": 0.19, "Ru 4d": 1.65, "O 2p": 0.11}}, "structure": {"cell": {"a": 5.37, "b": 5.474, "c": 9.335, "beta": 125}, "sites": [["Ca", "4e", 0.2607, 0.048, 0.7505], ["Ti", "2a", 0, 0, 0], ["Ru", "2d", 0.5, 0, 0.5], ["O", "4e", 0.1682, 0.0189, 0.2482], ["O", "4e", 0.2454, 0.7095, 0.0419], ["O", "4e", 0.3348, 0.206, 0.0416]], "relaxed_in": "r²SCAN", "starting_structure": "a calculated one from the Materials Project"}, "ground_state": {"method": "r²SCAN", "program": "our DFT code", "energy_above_hull_meV_per_atom": 5, "magnetic_order": "ferromagnetic"}, "notes_on_the_results": {"notes": ["Within 1.5 eV of the Fermi level the density of states, per eV and atom and averaged over about 0.1 eV, is highest (0.45) at +0.40 eV. It stays above half of that from −0.08 to +0.53 eV. Unaveraged, it is under 0.002, as in a gap or a very light band, from about +0.58 to +1.13 eV.", "The remaining notes are on the crystal's structure and ground state.", "The gap depends on the magnetic order: on the k-points of the final runs in r²SCAN, an order with opposed spins at +18.8 meV per Ru has a gap of about 0.4 eV, where the given order has none.", "The ground state leaves out spin–orbit coupling, which is strong on Ru, and can change or remove the moments, and with them the order and any gap."]}, "run_times": {"this_property": ["Our DFT code, r²SCAN single point with density of states, 2 runs (20 atoms, 245 k-points, 1,296-point k-mesh for the density of states, spin-polarised): 2.0 to 2.1 min each on 16 vCPUs (AMD EPYC).", "Of these, the runs added for the analysis of the shells (methods run: r²SCAN) used 34 vCPU-minutes.", "Of these, the runs added for the analysis of the Fermi level (methods run: r²SCAN) used 33 vCPU-minutes.", "A calculation may also rest on runs that weren't added for it."]}}